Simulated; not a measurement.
{"formula": "SrGa2Te4", "space_group": "I4/m", "property": "relaxed structure and formation energy", "method": {"name": "r²SCAN+rVV10", "program": "dft"}, "notes": ["A learned potential took the relaxation's first steps, and DFT finished it. No distortion of lower symmetry was looked for, except any that an order of spins or orbitals brings, so the crystal may be unstable against one.", "The values with spin–orbit coupling rest on a further run, with no atom moved. All the others leave it out.", "The hull is built from a list of measured and predicted phases of these elements, in the same method. Most of those were relaxed by a learned potential and then loosely by DFT, which in a few left the potential's cell as it was.", "Without spin–orbit coupling, a narrow gap in r²SCAN+rVV10 of a compound of Sb, Te, Hg or Tl can be too wide as well as too narrow.", "With spin–orbit coupling a gap in r²SCAN+rVV10 is usually too narrow, so it needn't be nearer the real one than the gap without."], "caution": "Some of these results are doubtful; see the notes after them.", "values": {"formation_energy_eV_per_atom": -0.793, "energy_above_hull_meV_per_atom": 83, "cohesive_energy_eV_per_atom": 3.37, "band_gap_eV": 0.69, "gap_is_direct": false, "least_direct_gap_eV": 1.33, "density_g_per_cm3": 5.21, "volume_Å3_per_atom": 33.58, "magnetic_order": "none", "formation_energy_with_spin_orbit_eV_per_atom": -0.786, "band_gap_with_spin_orbit_eV": 0.51, "least_direct_gap_with_spin_orbit_eV": 1.32, "dimensions_of_bonding": 3, "is_polar": false, "nearest_neighbours_Å": {"Ga–Te": 2.64, "Sr–Te": 3.34}, "neighbours": {"Sr": "4 Te at 3.34 Å [SrTe₄ square]", "Ga": "4 Te at 2.64 Å [GaTe₄ tetrahedron, angles 102 to 113°]", "Te": "2 Ga at 2.64 Å (78° apart) and 1 Sr at 3.34 Å"}, "shortest_distances_of_other_pairs_Å": {"Ga–Ga": 3.3}, "lowest_mixture_of_other_formulas": [{"formula": "Ga2Te3", "space_group": "Cc", "share_of_atoms": 0.714, "formation_energy_eV_per_atom": -0.382, "structure_is_from": "the Materials Project"}, {"formula": "SrTe", "space_group": "Fm-3m", "share_of_atoms": 0.286, "formation_energy_eV_per_atom": -2.04, "structure_is_from": "the Materials Project"}], "energy_above_that_mixture_meV_per_atom": 63}, "measured": ["Measured on SrGa2Te4 (I4/mcm): band gap 0.93 eV (powder, 295 K, diffuse reflectance).", "Measured on SrGa2Te4 (Cccm): volume 32.54 Å³/atom (diffraction)."], "structure": {"cell": {"a": 8.435, "c": 6.609}, "sites": [["Sr", "2a", 0, 0, 0], ["Ga", "4d", 0, 0.5, 0.25], ["Te", "8h", 0.1901, 0.3475, 0]], "relaxed_in": "r²SCAN+rVV10", "before_relaxation": {"source": "a calculated one from the Alexandria database", "space_group": "I4/m", "cell": {"a": 8.569, "c": 6.709}, "sites": [["Sr", "2a", 0, 0, 0], ["Ga", "4d", 0, 0.5, 0.25], ["Te", "8h", 0.1867, 0.3444, 0]]}}, "notes_on_the_results": {"notes": ["With a gap as narrow as this crystal's, r²SCAN+rVV10 can put the wrong valley lowest, as it does in Ge.", "Through its 4 Te, Sr shares corners with 8 Ga. Through its 4 Te, Ga shares edges with 2 Ga, and corners with 4 Sr.", "The formation energy is relative to fcc Sr (ferromagnetic in r²SCAN+rVV10, unlike the real metal; the moments lower that metal by about 8 meV per Sr atom), α-Ga and trigonal Te.", "The crystal lies 83 meV per atom above another structure of this formula, a measured one (COD 1536651) in space group Cccm. That structure has a formation energy of −0.876 eV per atom and 32.8 Å³ per atom, and is listed with 14 atoms in its primitive cell. On its own mesh of k-points, that structure's gap is 0.7 eV in r²SCAN+rVV10 (a full calculation, which looks between those k-points, may find it up to 1 eV narrower, or closed).", "No moments survive from a start with parallel spins.", "The band gap is indirect, from Γ to the zone-boundary point k = (1, 0, 0). The least direct gap lies at the zone-boundary point k = (1, 0, 0). Here k is in the reciprocal axes of the conventional cell."], "on_the_method": {"known_error": "On compounds with a large volume per atom in our tests, it missed measured formation enthalpies by 0.06 eV per atom and volumes by 1.7% on average. Its competing phases and elements may have used any of our builds. Put on one zero, their energies agreed within 0.13 meV per atom in nine of ten, but about one magnetic run in fifty ended in another state."}}, "run_times": {"relaxation_and_ground_state": ["The learned potential PET-MAD, first guess at the structure, which DFT may not use (7 atoms): 13 s on 4 vCPUs (AMD EPYC).", "r²SCAN+rVV10 single point, 3 runs (7 atoms): from 9 s (45 k-points) to 19 s (192 k-points) on 4 vCPUs (Intel Xeon), summing to 43 s.", "r²SCAN+rVV10 relaxation (7 atoms, 45 k-points, 5 steps): 14 s on 4 vCPUs (Intel Xeon).", "r²SCAN+rVV10 single point with band energies (7 atoms, 96 k-points, bands at 89 k-points): 7 s on 16 vCPUs (Intel Xeon).", "r²SCAN+rVV10 single point with band energies (7 atoms, 96 k-points, bands at 6 k-points): 11 s on 4 vCPUs (Intel Xeon).", "r²SCAN+rVV10+SOC single point with band energies, 2 runs (7 atoms, 45 k-points): 11 s (bands at 10 k-points) and 28 s (with a search for the band edges over many further k-points) on 16 vCPUs (Intel Xeon).", "Together these used 18 vCPU-minutes."]}}